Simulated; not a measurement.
{"formula": "V12PtSn3", "space_group": "Pmmm", "property": "electric field gradients and quadrupole couplings", "method": {"name": "r²SCAN", "program": "dft", "known_error": "These runs use the DFT code's usual PAW data, as the ground state did."}, "notes": ["The gradients are for atoms at rest. Vzz is the tensor's principal value of largest size. A coupling is the size of eQVzz/h, for the isotope's tabulated quadrupole moment Q (Stone, IAEA, INDC(NDS)-0833, 2021). A site's number counts its element's sites in the structure's order.", "Spin–orbit coupling is left out, which can move the gradients at and beside Pt and Sn. In our tests it moved some heavy elements' by next to nothing, and Bi's in Bi₂Se₃ by over half.", "We haven't compared a gradient at Pt with measurement, so the known error doesn't cover it.", "The gradients are those of the magnetic state, whose order, uneven filling of the orbitals or slight distortion can give a site a gradient or an asymmetry that the structure's symmetry forbids. Where it makes a site's atoms differ, the largest is given. An NQR line leaves out the hyperfine field of that order, which would split it.", "The remaining notes are on the crystal's structure and ground state.", "r²SCAN can give a metal moments that are too large, or that the real one lacks, and can choose the wrong order."], "caution": "Some of these results are doubtful; see the notes after them.", "structure": {"cell": {"a": 4.956, "b": 4.926, "c": 9.867}, "sites": [["V", "2m", 0, 0.2577, 0], ["V", "2n", 0, 0.2496, 0.5], ["V", "2s", 0.5, 0, 0.1176], ["V", "2s", 0.5, 0, 0.3688], ["V", "4x", 0.2536, 0.5, 0.242], ["Pt", "1f", 0.5, 0.5, 0], ["Sn", "1h", 0.5, 0.5, 0.5], ["Sn", "2q", 0, 0, 0.2495]], "relaxed_in": "r²SCAN", "starting_structure": "a calculated one from the Alexandria database"}, "values": {"sites": {"V1": {"Vzz_1e21_V_per_m2": 1.81, "asymmetry": 0.16, "isotope": "51V", "quadrupole_coupling_size_MHz": 2.27, "highest_NQR_line_MHz": 0.485}, "V2": {"Vzz_1e21_V_per_m2": 0.53, "asymmetry": 0.59, "isotope": "51V", "quadrupole_coupling_size_MHz": 0.669, "highest_NQR_line_MHz": 0.138}, "V3": {"Vzz_1e21_V_per_m2": 2.26, "asymmetry": 0.63, "isotope": "51V", "quadrupole_coupling_size_MHz": 2.84, "highest_NQR_line_MHz": 0.582}, "V4": {"Vzz_1e21_V_per_m2": -1.28, "asymmetry": 0.66, "isotope": "51V", "quadrupole_coupling_size_MHz": 1.61, "highest_NQR_line_MHz": 0.33}, "V5": {"Vzz_1e21_V_per_m2": -1.23, "asymmetry": 0.75, "isotope": "51V", "quadrupole_coupling_size_MHz": 1.55, "highest_NQR_line_MHz": 0.313}, "Pt": {"Vzz_1e21_V_per_m2": -2.77, "asymmetry": 0.9, "Vzz_axis": "along c"}, "Sn1": {"Vzz_1e21_V_per_m2": 3.32, "asymmetry": 0.33}, "Sn2": {"Vzz_1e21_V_per_m2": 1.49, "asymmetry": 0.09}}}, "ground_state": {"method": "r²SCAN", "program": "dft", "energy_above_hull_meV_per_atom": 38, "magnetic_order": "antiferromagnetic"}, "notes_on_the_results": {"notes": ["By Löwdin's projections in the DFT code, Pt's d orbitals hold 8.79 electrons, and dxy + dx²−y² − (dxz + dyz)/2 − dz² is −0.01, with z along the axis of Vzz. These counts move charge from anions to cations, so they compare only between sites with like neighbours, and to about 0.03 electron. A positive imbalance makes Vzz more positive, but uneven p orbitals, which aren't counted, often outweigh it.", "The gradient at Pt is what is left of large parts that cancel.", "At V1, V2, V3, V4, V5, Sn1 and Sn2, a coarser mesh of k-points may change the gradient by up to a quarter, or by 0.04 × 10²¹ V/m² where it is small.", "Where the asymmetry is near 1, Vzz's sign and axis say little.", "The remaining notes are on the crystal's structure and ground state.", "In its magnetic order, a distortion shifts atoms by up to 0.01 Å, which is averaged out in the structure that is given."]}, "run_times": {"this_property": ["r²SCAN single point with electric field gradients (32 atoms, 224 k-points, spin-polarised): 12 min on 16 vCPUs (Intel Xeon).", "r²SCAN single point with electric field gradients on a coarser k-mesh as a check (32 atoms, 108 k-points, spin-polarised): 6.5 min on 16 vCPUs (Intel Xeon).", "r²SCAN single point (32 atoms, 192 k-points, spin-polarised): 7.8 min on 16 vCPUs (AMD EPYC).", "Together these used 6.9 vCPU-hours."]}}